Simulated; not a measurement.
{"formula": "MgTcBr6", "space_group": "P-31m", "property": "magnetic ground state among collinear orders", "method": {"name": "r²SCAN+rVV10", "program": "dft", "known_error": "On insulators without a U in our tests, it told rightly whether a magnet has a net moment or is an antiferromagnet in 124 of 135, missed measured ordered moments by 0.4 μB on average, and gave an order to 9 of 22 that really have none. Its competing phases and elements may have used any of our builds. Put on one zero, their energies agreed within 0.13 meV per atom in nine of ten, but about one magnetic run in fifty ended in another state."}, "notes": ["The moments are spins alone, and a site's is that within a sphere whose radius is about 0.4 of its atom's shortest bond. That holds only a third to three quarters of a 4d or 5d ion's spin.", "Without a U, the gap in r²SCAN+rVV10 of a compound with moments on an open d shell can be several times too narrow."], "caution": "Some of these results are doubtful; see the notes after them.", "structure": {"cell": {"a": 6.512, "c": 6.392}, "sites": [["Mg", "1a", 0, 0, 0], ["Tc", "1b", 0, 0, 0.5], ["Br", "6k", 0.3122, 0, 0.2658]], "relaxed_in": "r²SCAN+rVV10", "starting_structure": "a calculated one from the Alexandria database"}, "values": {"magnetic_order": "antiferromagnetic", "kind_of_order_is_decided_in_this_method": true, "net_moment_μB_per_formula_unit": 0.0, "site_moments_μB": {"Tc": [2.17, -2.17], "Br": [0.03, -0.03]}, "list_of_orders": [{"order": "the ground state's order (spins opposed in all of the Tc–Tc pairs at 6.40 Å and 2/3 at 6.51 Å)", "energy_meV_per_magnetic_atom": -15.4}, {"order": "spins opposed in all of the Tc–Tc pairs at 6.40 Å and none at 6.51 Å", "energy_meV_per_magnetic_atom": -13.0}, {"order": "spins opposed in none of the Tc–Tc pairs at 6.40 Å and 2/3 at 6.51 Å", "energy_meV_per_magnetic_atom": -3.4}, {"order": "parallel spins", "energy_meV_per_magnetic_atom": 0}]}, "ground_state": {"method": "r²SCAN+rVV10", "program": "dft", "energy_above_hull_meV_per_atom": 25}, "notes_on_the_results": {"notes": ["By their coarse meshes of k-points, the list's energies can be several meV off.", "The crystal's relaxation began in space group C2/m with 8 atoms in the primitive cell, and ended within 0.03 Å of the higher symmetry of space group P-31m.", "Spins are opposed in all of the Tc–Tc pairs at 6.39 Å and in 2/3 at 6.51 Å. The spins form alternating (101) layers, 4.2 Å apart. With its spins parallel, the net moment is 3.00 μB per formula unit, which counts the spin outside the spheres too.", "This is the lowest state found from nine collinear starts. The list's distances and energies, per Tc, are from rougher runs with fewer k-points, on the structure relaxed from parallel spins. With the two compared states relaxed and with the full k-points, this state lies 15.5 meV per Tc below parallel spins. The list leaves out the state without moments, which lies at +1380."]}}